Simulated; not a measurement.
{"formula": "CdSe", "space_group": "F-43m", "property": "relaxed structure and ground state", "method": {"name": "vdW-DF2", "program": "VASP 6.6.1", "in_general": "The crystal is relaxed with density functional theory in VASP, a plane-wave PAW code, using vdW-DF2, a nonlocal van der Waals functional, with spin. DFT starts from a learned potential's guess (PET-MAD or PET-OMat) where that lies near the starting structure, and from the starting structure too where the guess goes far. A few collinear magnetic orders are tried wherever a moment survives, and the relaxation keeps the starting symmetry unless such an order lowers it. All this is at 0 K, for perfectly ordered crystals, without zero-point energy, spin–orbit coupling or a Hubbard U. VASP gives the energies, forces and stresses, and our own optimiser moves the atoms and the cell, with the stress corrected for the finite cutoff."}, "values": {"volume_Å3_per_atom": 32.2, "density_g_per_cm3": 4.94, "formation_energy_eV_per_atom": -0.618, "band_gap_eV": 0.0, "magnetic_order": "none"}, "structure": {"cell": {"a": 6.363}, "sites": [["Cd", "4a", 0, 0, 0], ["Se", "4c", 0.25, 0.25, 0.25]], "relaxed_in": "vdW-DF2", "starting_structure": "a calculated one from the Materials Project", "before_relaxation": {"space_group": "F-43m", "cell": {"a": 6.141}, "sites": [["Cd", "4a", 0, 0, 0], ["Se", "4c", 0.25, 0.25, 0.25]]}}, "notes_on_the_results": {"notes": ["Relaxed CdSe: space group F-43m, 2 atoms in the primitive cell, 32.20 Å³ per atom, 4.94 g/cm³", "Neighbours: Cd has 4 Se at 2.76 Å [CdSe₄ tetrahedron]. Se has 4 Cd at 2.76 Å.", "Formation energy: −0.618 eV per atom, from hcp Cd (space group P6_3/mmc) and trigonal Se (space group P3_121).", "Magnetism: no moments. No lower state came from starting with parallel spins.", "Band gap (vdW-DF2): none, or under 0.05 eV, as the valence and conduction bands touch or nearly do. The density of states at the Fermi level, averaged over about 0.1 eV, is under 0.02 per eV per atom."]}, "run_times": {"this_calculation": ["VASP, vdW-DF2 single point, 3 runs (2 atoms, light settings): from 13 s (9×9×9 k-mesh) to 18 s (9×9×9 k-mesh, spin-polarised) on 16 vCPUs, summing to 48 s.", "The learned potential PET-OMat, finite-difference Hessian to precondition DFT's relaxation, 2 runs (2 atoms): 9 s each on 4 vCPUs (Intel Xeon).", "VASP, vdW-DF2 relaxation, 2 runs (2 atoms): 32 s (9×9×9 k-mesh, 2 steps) and 52 s (12×12×12 k-mesh, 3 steps) on 16 vCPUs (Intel Xeon).", "VASP, vdW-DF2 single point with band energies (2 atoms, 9×9×9 k-mesh, bands at 256 k-points): 47 s on 16 vCPUs (Intel Xeon).", "Together these used 49 vCPU-minutes."]}}